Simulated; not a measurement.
{"formula": "FeCoRuGe", "space_group": "F-43m", "property": "magnetic ground state among collinear orders", "method": {"name": "r²SCAN", "program": "dft", "known_error": "On metals of V to Ni other than oxides and halides in our tests, it told rightly whether a magnet has a net moment or is an antiferromagnet in 82 of 96, made strong magnets' net moments 14% too large on average, and gave moments to 13 of 22 that have no magnetic order. Its competing phases and elements may have used any of our builds. Put on one zero, their energies agreed within 0.13 meV per atom in nine of ten, but about one magnetic run in fifty ended in another state."}, "notes": ["The moments are spins alone, and a site's is that within a sphere whose radius is about 0.4 of its atom's shortest bond.", "The polarisation is averaged over about 0.1 eV.", "r²SCAN puts the magnetic metals Cr, Fe and Co too low in energy beside many of their compounds, so one that has been made can seem unstable, most of all where that element is among its competing phases.", "r²SCAN can give a metal moments that are too large, or that the real one lacks, and can choose the wrong order."], "caution": "Some of these results are doubtful; see the notes after them.", "structure": {"cell": {"a": 5.851}, "sites": [["Fe", "4a", 0, 0, 0], ["Co", "4c", 0.25, 0.25, 0.25], ["Ru", "4d", 0.75, 0.75, 0.75], ["Ge", "4b", 0.5, 0.5, 0.5]], "relaxed_in": "r²SCAN", "starting_structure": "a calculated one from the Open Quantum Materials Database"}, "values": {"magnetic_order": "ferromagnetic", "kind_of_order_is_decided_in_this_method": true, "net_moment_μB_per_formula_unit": 5.0, "magnetisation_T": 1.16, "site_moments_μB": {"Fe": 3.14, "Co": 1.54, "Ru": 0.5}, "spin_polarisation_at_fermi_level_percent": 100, "whole_band_gap_of_the_insulating_spin_eV": 0.42, "list_of_orders": [{"order": "parallel spins", "energy_meV_per_magnetic_atom": 0}, {"order": "spins opposed in 1/4 of the Co–Fe pairs at 2.53 Å, none of the Co–Co pairs at 4.14 Å and 1/4 of the Co–Fe pairs at 4.85 Å", "energy_meV_per_magnetic_atom": 151}, {"order": "spins opposed in 1/4 of the Co–Fe pairs at 2.53 Å, half of the Co–Co pairs at 4.14 Å and 7/12 of the Co–Fe pairs at 4.85 Å", "energy_meV_per_magnetic_atom": 153}]}, "measured": ["Measured: saturation moment per atom 1.25 μB (5 K, isothermal magnetisation)."], "ground_state": {"method": "r²SCAN", "program": "dft", "energy_above_hull_meV_per_atom": 47}, "notes_on_the_results": {"notes": ["By their coarse meshes of k-points, the list's energies can be several meV off.", "This is the lowest state found from 11 collinear starts. The list's distances and energies, per Fe or Co atom, are from rougher runs with fewer k-points, on the structure relaxed from parallel spins. With the two compared states relaxed and with the full k-points, the best other state of short period (spins opposed in 1/4 of the Co–Fe pairs at 2.53 Å, half of Co–Co at 4.14 Å and 3/4 of Co–Fe at 4.85 Å) lies 180 meV per Fe or Co atom higher. An order that turns over less often, as with two layers up and two down, or unevenly, as with one spin in four, lies closer to parallel spins, at +151 meV per Fe or Co atom in the rougher runs, but isn't counted as the best other state. At least one more order whose period is longer than the shortest in its direction lies closer too, and isn't counted either. The list leaves out further states, from +181 up.", "It is a half-metal, with its gap in the minority spin."]}}